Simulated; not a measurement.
{"material": "amorphous Ti₀.₈Ga₀.₂O₁.₉ on GaAs", "family": "amorphous insulators on silicon, germanium and other cubic channels", "design": {"channel": "GaAs", "host": "Ti", "guest": "Ga", "share": 0.2, "nitrogen": 0}, "what": "one periodic stack of amorphous Ti₀.₈Ga₀.₂O₁.₉ and GaAs(001), with two interfaces", "formula": "Ga58Ti40As40O107", "method": "A stack is periodic, with two abrupt interfaces on GaAs(001), and has no native oxide, interlayer, hydrogen or fixed charge. Both of the channel's faces end in Ga. The insulator has just enough extra anions to take the electrons of the faces' cut bonds. The insulator was melted and quenched between the faces by the learned potential PET-MAD, with every mass set to 25 u, under restraints that keep the channel whole, its back bonds free of anions, the anions apart and the film unpolarised. Then r²SCAN relaxed it for up to about eight steps at one k-point, with the channel's inner planes held, and lined up the two sides by the potentials at their atoms. The insulator's edges are medians over 6 cells of the glass alone, which PET-MAD quenched and r²SCAN relaxed. They are from PBE0 with 1/ε∞ of exact exchange, in one snapshot of PET-MAD's zero-point and 300 K vibrations. The channel's edges are HSE06's at r²SCAN's lattice, with the valence edge raised as spin–orbit coupling raises r²SCAN's. The code is our DFT code, but for the channel's lattice and spin–orbit shift and the glass's ε∞, which are VASP's.", "check_against_measurements": {"summary": "This method failed its check, against internal photoemission from one group on 12 channels and photoemission from seven groups on silicon. Between channels, a change in the insulator's conduction edge over the channel's valence edge was 0.68 eV off (root mean square), where 0.5 was allowed and predicting no change gives 0.70. A change of insulator was 0.69 eV off for electrons, against 0.64, and 0.87 for holes, against 0.92. Without silica, both were about twice as far off as predicting no change. Against internal photoemission, the conduction edges of insulators other than silica lay 0.5 eV too low on silicon, on average, and 0.5 eV too high on germanium. Barriers for holes were 0.7 eV too high on average, and Al₂O₃'s and HfO₂'s on silicon 0.9 to 2.3 eV too high. Nine of the alloy channels weren't compared, SiGe among them. The channel's gap, which the barrier for electrons subtracts, is unchecked, as are the density, the permittivity and the bonds.", "properties": {}}, "caveats": ["The potential feels no long-range field, and it sets where the ions near the interface end up, and so the interface's dipole. Melting eight pairs again in r²SCAN moved their mean barriers by up to 0.7 eV, and the standard errors leave that out.", "A stack has a gap if r²SCAN gives it over 0.3 eV at its one k-point. The others are averaged in, and the mean is unsound if they are the majority.", "By our own rule, a cell is partly crystallised if its cations' strongest Bragg peak is over half a perfect crystal's. Glassy ones have 0.15 to 0.4 of it, and some lie between.", "The hybrid's gaps of these glasses can miss those of real films by about 2 eV either way. Silica's is 9.9 eV against a measured 8.9 (Afanas'ev and Stesmans, 2000)."], "this_stack": {"electron_barrier_ev": 0.843, "hole_barrier_ev": 2.758, "r2scan_gap_at_one_k_point_ev": 1.496}, "mean_of_all_stacks": {"electron_barrier_ev": 0.696, "hole_barrier_ev": 2.906, "percent_with_a_gap": 90.0}, "partly_crystallised": false, "strongest_bragg_peak_of_the_cations": 0.193, "mean_atom_of_the_channel_faces": {"bonds_to_insulator_anions": 2.0, "bonds_to_insulator_cations": 0.25, "bonds_along_the_face": 0.0, "share_with_under_four_bonds": 0.0}, "largest_force_left_ev_angstrom": 0.092, "quench_ps": 14.7, "structure_from_learned_potential": {"lattice_angstrom": [[11.336, 0.0, 0.0], [0.0, 11.336, 0.0], [0.0, 0.0, 34.043]], "sites_fractional": [["Ga", 0.0013, 0.0033, 0.4149], ["Ga", 0.2128, 0.2052, 0.4136], ["Ga", 0.0079, 0.5124, 0.4097], ["Ga", 0.2228, 0.7327, 0.4161], ["Ga", 0.5061, 0.0117, 0.4106], ["Ga", 0.7221, 0.2195, 0.4229], ["Ga", 0.5053, 0.4874, 0.4125], ["Ga", 0.7835, 0.7859, 0.4135], ["As", 0.1274, 0.3695, 0.3747], ["As", 0.3669, 0.1215, 0.372], ["As", 0.1236, 0.8743, 0.3737], ["As", 0.3702, 0.6205, 0.3774], ["As", 0.6301, 0.3605, 0.3749], ["As", 0.8695, 0.1284, 0.3768], ["As", 0.6256, 0.8732, 0.3738], ["As", 0.8731, 0.6321, 0.3724], ["Ga", 0.9953, 0.2501, 0.3339], ["Ga", 0.2477, 0.9947, 0.3314], ["Ga", 0.0005, 0.7513, 0.3317], ["Ga", 0.2505, 0.4975, 0.3333], ["Ga", 0.4987, 0.2485, 0.3326], ["Ga", 0.7508, 0.0022, 0.3334], ["Ga", 0.4968, 0.7456, 0.3342], ["Ga", 0.7477, 0.4967, 0.3339], ["As", 0.125, 0.125, 0.2914], ["As", 0.375, 0.375, 0.2914], ["As", 0.125, 0.625, 0.2914], ["As", 0.375, 0.875, 0.2914], ["As", 0.625, 0.125, 0.2914], ["As", 0.875, 0.375, 0.2914], ["As", 0.625, 0.625, 0.2914], ["As", 0.875, 0.875, 0.2914], ["Ga", 0.0, 0.0, 0.2498], ["Ga", 0.25, 0.25, 0.2498], ["Ga", 0.0, 0.5, 0.2498], ["Ga", 0.25, 0.75, 0.2498], ["Ga", 0.5, 0.0, 0.2498], ["Ga", 0.75, 0.25, 0.2498], ["Ga", 0.5, 0.5, 0.2498], ["Ga", 0.75, 0.75, 0.2498], ["As", 0.125, 0.375, 0.2081], ["As", 0.375, 0.125, 0.2081], ["As", 0.125, 0.875, 0.2081], ["As", 0.375, 0.625, 0.2081], ["As", 0.625, 0.375, 0.2081], ["As", 0.875, 0.125, 0.2081], ["As", 0.625, 0.875, 0.2081], ["As", 0.875, 0.625, 0.2081], ["Ga", 0.0, 0.25, 0.1665], ["Ga", 0.25, 0.0, 0.1665], ["Ga", 0.0, 0.75, 0.1665], ["Ga", 0.25, 0.5, 0.1665], ["Ga", 0.5, 0.25, 0.1665], ["Ga", 0.75, 0.0, 0.1665], ["Ga", 0.5, 0.75, 0.1665], ["Ga", 0.75, 0.5, 0.1665], ["As", 0.125, 0.125, 0.1249], ["As", 0.375, 0.375, 0.1249], ["As", 0.125, 0.625, 0.1249], ["As", 0.375, 0.875, 0.1249], ["As", 0.625, 0.125, 0.1249], ["As", 0.875, 0.375, 0.1249], ["As", 0.625, 0.625, 0.1249], ["As", 0.875, 0.875, 0.1249], ["Ga", 0.9962, 0.0056, 0.0838], ["Ga", 0.2489, 0.251, 0.0832], ["Ga", 0.0016, 0.498, 0.0832], ["Ga", 0.251, 0.7483, 0.081], ["Ga", 0.5026, 0.9985, 0.085], ["Ga", 0.7501, 0.2517, 0.0799], ["Ga", 0.4989, 0.5027, 0.0799], ["Ga", 0.7505, 0.7491, 0.0848], ["As", 0.1326, 0.3868, 0.0406], ["As", 0.3719, 0.1156, 0.0452], ["As", 0.1183, 0.8792, 0.0426], ["As", 0.3794, 0.6329, 0.0355], ["As", 0.6211, 0.376, 0.0341], ["As", 0.8859, 0.1334, 0.0386], ["As", 0.6353, 0.882, 0.0458], ["As", 0.8718, 0.6212, 0.0422], ["Ga", 0.0403, 0.2417, 0.9982], ["Ga", 0.23, 0.013, 0.0005], ["Ga", 0.971, 0.7716, 0.0048], ["Ga", 0.2683, 0.4891, 0.9933], ["Ga", 0.4645, 0.2564, 0.0006], ["Ga", 0.7686, 0.9909, 0.0012], ["Ga", 0.523, 0.7663, 0.9997], ["Ga", 0.7298, 0.5354, 0.9965], ["O", 0.9076, 0.6113, 0.8175], ["Ti", 0.6491, 0.3696, 0.743], ["Ti", 0.1585, 0.1648, 0.5011], ["O", 0.1518, 0.8615, 0.5678], ["O", 0.0142, 0.0818, 0.8157], ["O", 0.1637, 0.0641, 0.7567], ["O", 0.372, 0.8132, 0.609], ["Ti", 0.8805, 0.5501, 0.8661], ["O", 0.3126, 0.5676, 0.5745], ["Ti", 0.1228, 0.5792, 0.6751], ["O", 0.9818, 0.6497, 0.6846], ["O", 0.7832, 0.5363, 0.9446], ["O", 0.0032, 0.7841, 0.503], ["Ga", 0.208, 0.7617, 0.7346], ["Ti", 0.014, 0.1387, 0.9195], ["O", 0.1927, 0.1362, 0.9055], ["Ga", 0.4794, 0.8206, 0.566], ["O", 0.3445, 0.3514, 0.9754], ["O", 0.5626, 0.8057, 0.7415], ["Ti", 0.2815, 0.9997, 0.7851], ["O", 0.8858, 0.3952, 0.5488], ["O", 0.4632, 0.9633, 0.6743], ["Ti", 0.3304, 0.9112, 0.6538], ["Ga", 0.2429, 0.4276, 0.5495], ["O", 0.972, 0.9337, 0.6012], ["Ti", 0.5309, 0.3593, 0.8853], ["O", 0.8594, 0.4238, 0.6729], ["Ti", 0.1291, 0.6718, 0.9207], ["Ti", 0.0983, 0.6475, 0.4919], ["O", 0.7925, 0.9692, 0.8307], ["Ti", 0.0258, 0.7119, 0.8041], ["O", 0.2641, 0.9345, 0.8388], ["O", 0.2264, 0.7737, 0.8901], ["O", 0.9002, 0.3985, 0.8548], ["O", 0.8434, 0.8501, 0.8925], ["O", 0.4143, 0.4311, 0.5301], ["O", 0.6867, 0.0084, 0.7212], ["Ti", 0.2324, 0.9577, 0.9016], ["O", 0.2459, 0.8501, 0.6917], ["O", 0.4817, 0.9428, 0.5307], ["O", 0.8725, 0.0666, 0.7559], ["Ga", 0.9849, 0.5264, 0.5592], ["O", 0.7703, 0.657, 0.7182], ["Ga", 0.7456, 0.5367, 0.6798], ["O", 0.9005, 0.6553, 0.5796], ["O", 0.9036, 0.8823, 0.6849], ["O", 0.0133, 0.6052, 0.8921], ["O", 0.1044, 0.1072, 0.4395], ["O", 0.6158, 0.6491, 0.9774], ["O", 0.5006, 0.6421, 0.4892], ["O", 0.6349, 0.0004, 0.8881], ["O", 0.2414, 0.937, 0.9527], ["Ti", 0.0213, 0.1419, 0.7636], ["Ti", 0.755, 0.9746, 0.7767], ["Ti", 0.3379, 0.8979, 0.4959], ["O", 0.1013, 0.6283, 0.436], ["O", 0.0566, 0.9626, 0.894], ["O", 0.5021, 0.1898, 0.5042], ["O", 0.8541, 0.1643, 0.5572], ["Ti", 0.6976, 0.8536, 0.8698], ["O", 0.7185, 0.2502, 0.7144], ["O", 0.1813, 0.161, 0.9827], ["Ti", 0.3822, 0.5903, 0.52], ["O", 0.0, 0.2894, 0.7807], ["Ti", 0.8625, 0.4067, 0.4899], ["O", 0.8479, 0.8584, 0.9813], ["O", 0.2282, 0.0184, 0.6285], ["O", 0.8819, 0.118, 0.8849], ["Ti", 0.9826, 0.265, 0.5683], ["O", 0.043, 0.7578, 0.7507], ["O", 0.5279, 0.28, 0.7645], ["O", 0.2361, 0.5481, 0.5008], ["O", 0.6615, 0.7643, 0.8208], ["O", 0.2715, 0.2317, 0.4626], ["Ti", 0.8575, 0.1378, 0.5066], ["O", 0.4252, 0.6929, 0.837], ["O", 0.0051, 0.2419, 0.5038], ["Ti", 0.6534, 0.6262, 0.4748], ["O", 0.8046, 0.0878, 0.6526], ["Ga", 0.5303, 0.9554, 0.7229], ["O", 0.2826, 0.8297, 0.7765], ["O", 0.9118, 0.4253, 0.4408], ["O", 0.4183, 0.0316, 0.7552], ["O", 0.6018, 0.7183, 0.5661], ["O", 0.4892, 0.8805, 0.9626], ["O", 0.9649, 0.1963, 0.7068], ["O", 0.3929, 0.0159, 0.8971], ["Ti", 0.7155, 0.1482, 0.8685], ["O", 0.1741, 0.6656, 0.6309], ["O", 0.7175, 0.5751, 0.8696], ["O", 0.4501, 0.9568, 0.459], ["O", 0.7742, 0.4114, 0.7748], ["O", 0.8085, 0.8245, 0.7623], ["O", 0.7375, 0.5037, 0.4952], ["O", 0.988, 0.5385, 0.5012], ["Ti", 0.5701, 0.6148, 0.8334], ["Ti", 0.2848, 0.7675, 0.8342], ["Ti", 0.9066, 0.7552, 0.7166], ["O", 0.5441, 0.479, 0.921], ["Ti", 0.6504, 0.5995, 0.9233], ["O", 0.7441, 0.7632, 0.4677], ["O", 0.4451, 0.1508, 0.9575], ["O", 0.7667, 0.2097, 0.8212], ["Ti", 0.976, 0.323, 0.6702], ["O", 0.7143, 0.605, 0.6324], ["O", 0.1047, 0.6583, 0.5529], ["Ti", 0.4019, 0.3028, 0.4922], ["O", 0.3409, 0.1368, 0.8138], ["O", 0.3796, 0.2854, 0.8949], ["Ti", 0.241, 0.7094, 0.5864], ["O", 0.6654, 0.0494, 0.9649], ["O", 0.0359, 0.7661, 0.953], ["O", 0.0066, 0.845, 0.8279], ["O", 0.6289, 0.5909, 0.4253], ["O", 0.7375, 0.8476, 0.6216], ["Ga", 0.294, 0.2214, 0.9415], ["O", 0.5392, 0.1885, 0.8455], ["O", 0.2552, 0.2764, 0.5286], ["O", 0.9787, 0.2575, 0.6205], ["O", 0.0013, 0.2731, 0.9467], ["O", 0.8333, 0.8383, 0.5446], ["O", 0.1029, 0.1342, 0.56], ["Ti", 0.8001, 0.123, 0.7056], ["O", 0.9533, 0.0117, 0.497], ["Ti", 0.7368, 0.7079, 0.5951], ["O", 0.1713, 0.6627, 0.8181], ["O", 0.6112, 0.0318, 0.791], ["O", 0.6203, 0.4684, 0.7045], ["O", 0.2512, 0.7887, 0.4662], ["O", 0.6112, 0.1078, 0.4369], ["Ti", 0.864, 0.3287, 0.808], ["O", 0.7305, 0.015, 0.4983], ["Ti", 0.5334, 0.0116, 0.9387], ["O", 0.3496, 0.7568, 0.5357], ["Ti", 0.8465, 0.8885, 0.4935], ["Ga", 0.5654, 0.0454, 0.4927], ["O", 0.6706, 0.27, 0.8973], ["O", 0.2393, 0.0172, 0.5053], ["O", 0.9643, 0.0409, 0.9571], ["Ga", 0.9384, 0.8928, 0.9343], ["O", 0.0979, 0.4129, 0.5722], ["O", 0.2148, 0.6125, 0.7154], ["Ti", 0.9506, 0.9835, 0.8496], ["Ti", 0.5014, 0.1493, 0.7919], ["Ga", 0.3867, 0.1467, 0.8657], ["O", 0.528, 0.4553, 0.8442], ["O", 0.5972, 0.5834, 0.7825], ["Ti", 0.9883, 0.7914, 0.5581], ["O", 0.8923, 0.8936, 0.4349], ["O", 0.6139, 0.7495, 0.8991], ["O", 0.202, 0.5689, 0.9518], ["O", 0.4512, 0.3942, 0.4519], ["Ti", 0.1206, 0.0035, 0.5908], ["Ti", 0.8511, 0.9436, 0.6389], ["O", 0.7828, 0.2561, 0.4736], ["O", 0.1049, 0.4193, 0.6721], ["Ti", 0.6709, 0.7185, 0.7631]]}, "structure_after_r2scan": {"lattice_angstrom": [[11.336, 0.0, 0.0], [0.0, 11.336, 0.0], [0.0, 0.0, 34.043]], "sites_fractional": [["Ga", 0.0017, 0.0028, 0.4159], ["Ga", 0.2098, 0.2064, 0.4146], ["Ga", 0.0114, 0.513, 0.4087], ["Ga", 0.2252, 0.7348, 0.416], ["Ga", 0.5075, 0.0109, 0.4113], ["Ga", 0.7242, 0.2165, 0.4236], ["Ga", 0.5045, 0.4858, 0.4141], ["Ga", 0.7852, 0.787, 0.415], ["As", 0.1295, 0.3695, 0.3743], ["As", 0.3665, 0.122, 0.3736], ["As", 0.1237, 0.875, 0.374], ["As", 0.3718, 0.6203, 0.3782], ["As", 0.629, 0.3586, 0.3759], ["As", 0.8706, 0.1277, 0.3771], ["As", 0.6271, 0.8725, 0.3748], ["As", 0.8721, 0.6322, 0.3734], ["Ga", 0.9959, 0.2502, 0.3337], ["Ga", 0.2486, 0.9959, 0.3317], ["Ga", 0.9999, 0.7509, 0.332], ["Ga", 0.2522, 0.4986, 0.3332], ["Ga", 0.4978, 0.2477, 0.333], ["Ga", 0.7508, 0.0018, 0.3335], ["Ga", 0.4977, 0.7458, 0.3344], ["Ga", 0.7468, 0.4961, 0.3344], ["As", 0.125, 0.125, 0.2914], ["As", 0.375, 0.375, 0.2914], ["As", 0.125, 0.625, 0.2914], ["As", 0.375, 0.875, 0.2914], ["As", 0.625, 0.125, 0.2914], ["As", 0.875, 0.375, 0.2914], ["As", 0.625, 0.625, 0.2914], ["As", 0.875, 0.875, 0.2914], ["Ga", 0.0, 0.0, 0.2498], ["Ga", 0.25, 0.25, 0.2498], ["Ga", 0.0, 0.5, 0.2498], ["Ga", 0.25, 0.75, 0.2498], ["Ga", 0.5, 0.0, 0.2498], ["Ga", 0.75, 0.25, 0.2498], ["Ga", 0.5, 0.5, 0.2498], ["Ga", 0.75, 0.75, 0.2498], ["As", 0.125, 0.375, 0.2081], ["As", 0.375, 0.125, 0.2081], ["As", 0.125, 0.875, 0.2081], ["As", 0.375, 0.625, 0.2081], ["As", 0.625, 0.375, 0.2081], ["As", 0.875, 0.125, 0.2081], ["As", 0.625, 0.875, 0.2081], ["As", 0.875, 0.625, 0.2081], ["Ga", 0.0, 0.25, 0.1665], ["Ga", 0.25, 0.0, 0.1665], ["Ga", 0.0, 0.75, 0.1665], ["Ga", 0.25, 0.5, 0.1665], ["Ga", 0.5, 0.25, 0.1665], ["Ga", 0.75, 0.0, 0.1665], ["Ga", 0.5, 0.75, 0.1665], ["Ga", 0.75, 0.5, 0.1665], ["As", 0.125, 0.125, 0.1249], ["As", 0.375, 0.375, 0.1249], ["As", 0.125, 0.625, 0.1249], ["As", 0.375, 0.875, 0.1249], ["As", 0.625, 0.125, 0.1249], ["As", 0.875, 0.375, 0.1249], ["As", 0.625, 0.625, 0.1249], ["As", 0.875, 0.875, 0.1249], ["Ga", 0.9958, 0.0061, 0.0838], ["Ga", 0.2482, 0.2518, 0.0833], ["Ga", 0.0018, 0.4978, 0.0834], ["Ga", 0.2508, 0.7486, 0.0816], ["Ga", 0.502, 0.9991, 0.0855], ["Ga", 0.7504, 0.252, 0.0803], ["Ga", 0.4986, 0.5027, 0.0802], ["Ga", 0.7516, 0.7482, 0.0851], ["As", 0.1312, 0.3857, 0.0405], ["As", 0.3725, 0.1166, 0.0456], ["As", 0.1202, 0.8803, 0.043], ["As", 0.3783, 0.6333, 0.0361], ["As", 0.6216, 0.3763, 0.0348], ["As", 0.8845, 0.1336, 0.0385], ["As", 0.6332, 0.88, 0.0466], ["As", 0.8734, 0.6222, 0.0425], ["Ga", 0.04, 0.239, 0.9984], ["Ga", 0.2319, 0.015, 0.0011], ["Ga", 0.9724, 0.7736, 0.0058], ["Ga", 0.2675, 0.4894, 0.9945], ["Ga", 0.4654, 0.2577, 0.0015], ["Ga", 0.7644, 0.9897, 0.0031], ["Ga", 0.5214, 0.7654, 0.0003], ["Ga", 0.7288, 0.5361, 0.9985], ["O", 0.9095, 0.607, 0.8166], ["Ti", 0.6509, 0.3672, 0.7428], ["Ti", 0.1572, 0.162, 0.5019], ["O", 0.1573, 0.8586, 0.5683], ["O", 0.0161, 0.0763, 0.8167], ["O", 0.1658, 0.0656, 0.7578], ["O", 0.3755, 0.8127, 0.6098], ["Ti", 0.883, 0.5507, 0.8659], ["O", 0.3174, 0.564, 0.5752], ["Ti", 0.1253, 0.5812, 0.6759], ["O", 0.9858, 0.6564, 0.6851], ["O", 0.7857, 0.5373, 0.9468], ["O", 0.0064, 0.7789, 0.5034], ["Ga", 0.2093, 0.7655, 0.7348], ["Ti", 0.0182, 0.1417, 0.9196], ["O", 0.1962, 0.1383, 0.9061], ["Ga", 0.4839, 0.8198, 0.5665], ["O", 0.3463, 0.3532, 0.9767], ["O", 0.5659, 0.8096, 0.7438], ["Ti", 0.2831, 0.0012, 0.7865], ["O", 0.8954, 0.3974, 0.5518], ["O", 0.4656, 0.964, 0.6753], ["Ti", 0.3339, 0.9121, 0.6538], ["Ga", 0.2606, 0.4066, 0.5595], ["O", 0.9825, 0.9347, 0.6038], ["Ti", 0.5339, 0.3601, 0.8868], ["O", 0.863, 0.4264, 0.6775], ["Ti", 0.1299, 0.6729, 0.9215], ["Ti", 0.1081, 0.6438, 0.4906], ["O", 0.7942, 0.9705, 0.8316], ["Ti", 0.0287, 0.7089, 0.8049], ["O", 0.2656, 0.9342, 0.8396], ["O", 0.2274, 0.7744, 0.8908], ["O", 0.8993, 0.3976, 0.8561], ["O", 0.8475, 0.8581, 0.894], ["O", 0.4099, 0.4207, 0.5337], ["O", 0.687, 0.0101, 0.7233], ["Ti", 0.2352, 0.9576, 0.9025], ["O", 0.2469, 0.8518, 0.6915], ["O", 0.4836, 0.9423, 0.5316], ["O", 0.8722, 0.0681, 0.7576], ["Ga", 0.9995, 0.5241, 0.5599], ["O", 0.7726, 0.6605, 0.7193], ["Ga", 0.7478, 0.5393, 0.6813], ["O", 0.9117, 0.6534, 0.5799], ["O", 0.9111, 0.8928, 0.6889], ["O", 0.0141, 0.6069, 0.8922], ["O", 0.1022, 0.1085, 0.4415], ["O", 0.6169, 0.6492, 0.9788], ["O", 0.5216, 0.6289, 0.4979], ["O", 0.637, 0.0021, 0.8893], ["O", 0.2421, 0.9373, 0.9534], ["Ti", 0.0223, 0.1408, 0.7655], ["Ti", 0.7543, 0.9748, 0.778], ["Ti", 0.3395, 0.8979, 0.4966], ["O", 0.1014, 0.6316, 0.4352], ["O", 0.0601, 0.9638, 0.8948], ["O", 0.5004, 0.1868, 0.5049], ["O", 0.8525, 0.1655, 0.5595], ["Ti", 0.7005, 0.856, 0.8715], ["O", 0.7201, 0.2488, 0.7142], ["O", 0.1844, 0.164, 0.9838], ["Ti", 0.387, 0.5842, 0.5214], ["O", 0.0013, 0.2875, 0.7835], ["Ti", 0.8816, 0.3958, 0.49], ["O", 0.8512, 0.8628, 0.9825], ["O", 0.2348, 0.0213, 0.6288], ["O", 0.8831, 0.1172, 0.8861], ["Ti", 0.9807, 0.2646, 0.5706], ["O", 0.0453, 0.761, 0.7519], ["O", 0.5309, 0.2801, 0.7658], ["O", 0.2536, 0.5656, 0.4941], ["O", 0.6654, 0.7649, 0.8226], ["O", 0.2656, 0.2365, 0.464], ["Ti", 0.8557, 0.1343, 0.5088], ["O", 0.4279, 0.6966, 0.8385], ["O", 0.0016, 0.2445, 0.506], ["Ti", 0.6666, 0.6166, 0.4764], ["O", 0.8073, 0.0872, 0.6538], ["Ga", 0.5309, 0.9578, 0.724], ["O", 0.2825, 0.8311, 0.7773], ["O", 0.9268, 0.4189, 0.4413], ["O", 0.42, 0.0331, 0.7565], ["O", 0.6105, 0.7251, 0.5703], ["O", 0.4865, 0.8814, 0.9638], ["O", 0.9665, 0.1975, 0.7087], ["O", 0.3949, 0.0175, 0.8979], ["Ti", 0.7182, 0.1484, 0.87], ["O", 0.1803, 0.6638, 0.6314], ["O", 0.7214, 0.5774, 0.8711], ["O", 0.4507, 0.9557, 0.4599], ["O", 0.7731, 0.4118, 0.7749], ["O", 0.8122, 0.8254, 0.7643], ["O", 0.7567, 0.4967, 0.4947], ["O", 0.0072, 0.5272, 0.5021], ["Ti", 0.5721, 0.6172, 0.8346], ["Ti", 0.2855, 0.768, 0.835], ["Ti", 0.9095, 0.7588, 0.7178], ["O", 0.5497, 0.4762, 0.9234], ["Ti", 0.6549, 0.5989, 0.9249], ["O", 0.7494, 0.7593, 0.4694], ["O", 0.4453, 0.1515, 0.9586], ["O", 0.7688, 0.2106, 0.8223], ["Ti", 0.9792, 0.3257, 0.6727], ["O", 0.7254, 0.605, 0.6333], ["O", 0.1145, 0.6552, 0.5529], ["Ti", 0.3994, 0.2993, 0.4932], ["O", 0.3415, 0.1375, 0.8153], ["O", 0.3817, 0.2886, 0.8964], ["Ti", 0.2467, 0.708, 0.5868], ["O", 0.664, 0.0497, 0.9662], ["O", 0.0387, 0.7679, 0.954], ["O", 0.0064, 0.8384, 0.8306], ["O", 0.6286, 0.5869, 0.4276], ["O", 0.7519, 0.8445, 0.6254], ["Ga", 0.2957, 0.224, 0.9427], ["O", 0.539, 0.1914, 0.847], ["O", 0.2575, 0.2655, 0.5309], ["O", 0.9785, 0.2607, 0.6234], ["O", 0.0046, 0.2752, 0.9467], ["O", 0.8397, 0.8355, 0.5472], ["O", 0.1, 0.1336, 0.5616], ["Ti", 0.8039, 0.1219, 0.7066], ["O", 0.9546, 0.0099, 0.5004], ["Ti", 0.7486, 0.7095, 0.5962], ["O", 0.174, 0.6607, 0.8191], ["O", 0.6111, 0.0319, 0.794], ["O", 0.6212, 0.4706, 0.7055], ["O", 0.2537, 0.7964, 0.4655], ["O", 0.6142, 0.1042, 0.4384], ["Ti", 0.8636, 0.3302, 0.8088], ["O", 0.7313, 0.0108, 0.5009], ["Ti", 0.5325, 0.0121, 0.9399], ["O", 0.3561, 0.7534, 0.5363], ["Ti", 0.8481, 0.8857, 0.4953], ["Ga", 0.5667, 0.0437, 0.4934], ["O", 0.6728, 0.2697, 0.8989], ["O", 0.2395, 0.0175, 0.5072], ["O", 0.9758, 0.0446, 0.9583], ["Ga", 0.9432, 0.8972, 0.936], ["O", 0.1086, 0.4079, 0.5751], ["O", 0.2152, 0.6154, 0.7165], ["Ti", 0.9514, 0.9796, 0.8513], ["Ti", 0.503, 0.1504, 0.7938], ["Ga", 0.3861, 0.15, 0.8672], ["O", 0.5322, 0.4583, 0.8462], ["O", 0.5987, 0.587, 0.7838], ["Ti", 0.9965, 0.7881, 0.5576], ["O", 0.8919, 0.8961, 0.4371], ["O", 0.6208, 0.7525, 0.9016], ["O", 0.2022, 0.5704, 0.9526], ["O", 0.4499, 0.3976, 0.455], ["Ti", 0.1279, 0.0029, 0.591], ["Ti", 0.8618, 0.9449, 0.6409], ["O", 0.7885, 0.251, 0.4742], ["O", 0.1084, 0.4215, 0.6741], ["Ti", 0.6739, 0.7203, 0.7645]]}, "definitions": "The barrier for holes is the channel's valence edge less the insulator's, and that for electrons is the insulator's conduction edge less the channel's. By our own rule, the glass's valence edge passes over one filled level for every 20 anions, which in oxides usually puts it 0.2 to 0.7 eV under the highest, and with nitrogen can put it further. Its conduction edge passes over up to as many empty levels that are spread over fewer than ten atoms.", "run_times": ["r²SCAN and HSE06 on the channel's crystal in our DFT code (8 atoms): 46 s on 16 vCPUs (Intel Xeon).", "melt, quench and vibrations of the glass with PET-MAD, 6 runs (116 atoms): 2,723 to 2,980 s each on 4 vCPUs (AMD EPYC).", "r²SCAN relaxation of the glass in our DFT code, 6 runs (116 atoms): 163 to 1,344 s each on 16 vCPUs (AMD EPYC).", "levels of the glass in our DFT code, once with HSE06 and twice with dielectric-dependent PBE0, 6 runs (116 atoms): 419 to 991 s each on 16 vCPUs (AMD EPYC, Intel Xeon).", "melt and quench of the insulator on the channel with PET-MAD, 10 runs (245 atoms): 866 to 1,186 s each on 16 vCPUs (Intel Xeon).", "r²SCAN relaxation of the stack in our DFT code, 10 runs (245 atoms): 267 to 731 s each on 16 vCPUs (Intel Xeon)."]}